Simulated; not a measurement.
{"molecule": "RhH(CO)2", "what": "How dicarbonylhydridorhodium ionises, takes up an electron and breaks into ions, in the gas", "formula": "C2HO2Rh", "ligands": {"CO": "carbonyl"}, "about": "Each species is calculated as one molecule in vacuum, in its lowest form found. Molecules are chosen to fill series, and some have never been made.", "series": ["The ions of MH(CO)2, in the gas", "The ions of Rh(CO)2X, in the gas", "The ions of RhH(CO)ₙ, in the gas", "Ions by the loss of H from MH(CO)2, in the gas", "Ions by the loss of X from Rh(CO)2X, in the gas", "Ions by the loss of H from RhH(CO)ₙ, in the gas", "Ions by the loss of CO from MH(CO)2, in the gas", "Ions by the loss of CO from Rh(CO)2X, in the gas", "Ions by the loss of CO from RhH(CO)ₙ, in the gas"], "method": {"program": "PySCF 2.15.1, with density fitting. Our own code converges most of its orbitals, by direct minimisation, moves the atoms, and does some of its sums in a faster order.", "structures": "Relaxed in ωB97X-D3(BJ) and def2-TZVP (def2-SVP on C and H past 12 atoms), with core potentials beyond Kr, and with diffuse s and p functions for an anion. Differences of its forces gave the harmonic vibrations. Hirshfeld's charges and spins rest on spherical, spin-restricted Hartree–Fock atoms in their ground configurations, with fractional fillings.", "search": "A neutral's shapes, conformers and spins were searched with the learned potential OrbMol-v2, and then with DFT. Each ion was relaxed in its likely spins, first in def2-SVP, from the neutral's structure, from forms that the potential proposed and, with up to 8 atoms, from stretched and bent ones. It's the lowest form that any start reached, even if its bonds changed. Other isomers weren't searched for, and may lie lower.", "energies": "Differences of single points on those structures, with all electrons and scalar relativity (X2C), in x2c-TZVPPall with diffuse s, p and d functions (on H, x2c-TZVPall with a diffuse s). Each electronic state is the lowest found in ωB97X-D3(BJ), and the other methods start from it. Open shells are unrestricted, and so is a singlet where that was found to lower it. The main method is ωB97M-V, whose VV10 term is added after convergence, and B2GP-PLYP is a double hybrid. Each species has the spin that is lowest in ωB97M-V, unless all three other functionals put another lower. PBE0, and r²SCAN more so, tend to spread a hole or an extra electron too widely, which makes such ions too stable. An anion counts only if it holds its electron, in ωB97M-V and at its own structure, since the energy of one that doesn't depends on the basis.", "CCSD(T)": "On BHandHLYP's determinant of the same state, in x2c-QZVPPall with diffuse s to f functions (on H, x2c-TZVPPall with diffuse s and p). The empty orbitals are cut to the natural ones with fillings over about 10⁻⁴, and MP2 adds the rest. The valence is correlated, with the outer core of groups 1 to 12 and the filled d shell of groups 13 and 14. It isn't extrapolated to a complete basis.", "shared_terms": "Every method's value includes the same spin–orbit shift, from two-component X2C with Boettger's screening, in a split-valence basis, with 30% exact and 70% non-collinear Slater exchange, whose spin part is scaled where a transition metal's spin would otherwise change. In tests that scaling itself lowered a state by up to 0.14 eV (2% of an ionisation energy), and which states had it isn't recorded. The shift can also miss much of a degenerate level's lowering, which matters most in small radicals of heavy metals. Adiabatic values and thresholds are for 0 K, with the same unscaled zero-point energies. Vertical ones have none. An affinity is positive where the anion lies below the neutral.", "neutrals_whose_search_was_refined_in_PBE0-D3(BJ)_in_dft": ["RhH(CO)2", "Rh(CO)2", "CO"]}, "checks_against_measurements": ["On 24 measured vertical ionisation energies of transition metals' compounds (d⁰ and d¹⁰ halides and oxides, metallocenes and two carbonyls), ωB97M-V is off by a mean of 0.22 eV (2.3%), which passes the limit of 5% that was set beforehand, as do its trends. It had no case like this one, so this counts as unchecked.", "On 23 measured adiabatic ionisation energies of transition metals' compounds (small oxides, carbonyls, Cp compounds and three monofluorides), ωB97M-V is off by a mean of 0.22 eV (2.9%), which passes the limit of 5% that was set beforehand, as do its trends. It had no case like this one, so this counts as unchecked.", "On 36 measured adiabatic electron affinities of transition metals' compounds (mostly oxides and carbonyls, with only two halides), ωB97M-V is off by a mean of 0.20 eV (9.8%), which passes the limit of 12% that was set beforehand, as do its trends. It had no case like this one, so this counts as unchecked.", "On 14 measured vertical detachment energies (two thirds of them of metal halides' closed-shell anions), ωB97M-V is off by a mean of 0.13 eV (2.7%), but that is too few to judge. It gave no value for 1 more. Its mean signed error is -2.0%, and its largest is 0.22 eV. Its differences between related molecules are 17% off, and 5 of the 5 that are clearly not zero have the right sign. The other methods' mean errors are PBE0-D3(BJ) 11.1% on 14, r²SCAN-D4 15.0% on 14, B2GP-PLYP-D3(BJ) 5.4% on 14, CCSD(T) 1.2% on 14.", "On 16 measured thresholds of dissociative ionisation (of halomethanes, three hydrides and three carbonyls), ωB97M-V is off by a mean of 0.25 eV (2.1%), which passes the limit of 3% that was set beforehand, as do its trends. It had no case like this one, so this counts as unchecked.", "Vertical affinities and the other thresholds have no check of their own."], "check_of_the_search": "120 of these molecules, of up to 25 atoms, were drawn at random and calculated again from other starts, with twice the search. Of 63 main-group ones, 59 kept their ionisation energies and adiabatic affinity within 0.05 eV (about 0.5% of an ionisation energy), and in 1 a value changed by over 0.2 eV or only one search found the ion. Of 57 with a transition metal, 54 kept their ionisation energies and adiabatic affinity within 0.05 eV (about 0.5% of an ionisation energy), and in none a value changed by over 0.2 eV or only one search found the ion.", "check_in_a_second_code": "Psi4 1.11 repeated ωB97M-V's single points for 56 small molecules drawn at random, from its own first guess and with no search for the electronic state. Of 99 adiabatic ionisation energies and affinities, 88 agree within 0.02 eV (about 0.2% of an ionisation energy, or 1% of an affinity), and 9 differ by over 0.1 eV. In 8 of those Psi4's total energies are the higher, as they would be if it stopped in a higher state. The median difference is 0.3 meV. ", "doubts": ["Some of these results are doubtful; see the notes after them."], "ionisation": {"vertical_ionisation_energy": {"eV": {"ωB97M-V": 8.15, "PBE0-D3(BJ)": 8.26, "r²SCAN-D4": 8.38, "B2GP-PLYP-D3(BJ)": 8.43, "CCSD(T)": 8.3}, "agreement": "They agree on its sign, and span 0.28 eV (3% of ωB97M-V's).", "of_which_eV": {"spin–orbit": -0.02}}, "adiabatic_ionisation_energy": {"eV": {"ωB97M-V": 7.87, "PBE0-D3(BJ)": 8.07, "r²SCAN-D4": 8.26, "B2GP-PLYP-D3(BJ)": 8.25, "CCSD(T)": 8.09}, "agreement": "They agree on its sign, and span 0.39 eV (5% of ωB97M-V's).", "of_which_eV": {"zero-point": 0.01, "spin–orbit": -0.02}}, "the_ion's_relaxation_from_the_neutral's_structure_in_ωB97M-V_eV": -0.29, "the_orbital_that_is_emptied_in_ωB97M-V": {"percent_on": {"Rh 4d": 79, "Rh 5s": 14}, "rms_radius_Å": 1.2, "without_that_electron_it_is_a": "doublet"}}, "attachment": {"vertical_electron_affinity": {"eV": {"ωB97M-V": 0.83, "PBE0-D3(BJ)": 1.0, "r²SCAN-D4": 1.12, "B2GP-PLYP-D3(BJ)": 1.0, "CCSD(T)": 0.91}, "agreement": "They agree on its sign, and span 0.29 eV (35% of ωB97M-V's).", "of_which_eV": {"spin–orbit": 0.0}}, "adiabatic_electron_affinity": {"eV": {"ωB97M-V": 1.08, "PBE0-D3(BJ)": 1.26, "r²SCAN-D4": 1.46, "B2GP-PLYP-D3(BJ)": 1.39, "CCSD(T)": 1.27}, "agreement": "They agree on its sign, and span 0.38 eV (35% of ωB97M-V's).", "of_which_eV": {"zero-point": 0.06, "spin–orbit": 0.0}}, "anion's_vertical_detachment_energy": {"eV": {"ωB97M-V": 1.74, "PBE0-D3(BJ)": 1.88, "r²SCAN-D4": 1.99, "B2GP-PLYP-D3(BJ)": 2.04, "CCSD(T)": 1.9}, "agreement": "They agree on its sign, and span 0.30 eV (17% of ωB97M-V's).", "of_which_eV": {"spin–orbit": 0.0}}, "the_ion's_relaxation_from_the_neutral's_structure_in_ωB97M-V_eV": -0.19, "the_extra_electron's_orbital_in_the_relaxed_anion_in_ωB97M-V": {"percent_on": {"Rh 4d": 29, "C 2p": 18, "Rh 5s": 16, "C 2s": 11, "H 1s": 8, "O 2p": 7, "beyond the free atoms' filled and partly filled shells": 12}, "rms_radius_Å": 1.9, "without_that_electron_it_is_a": "singlet"}}, "breaking": {"a_threshold_is": "The least energy that an electron has to bring, for two parts at rest in their lowest forms. An ion can appear later than that, since no barrier or rate of breaking is calculated, and attachment happens only at the molecule's resonances, which aren't calculated either. A negative threshold means that the step gives out energy. To break a bond into neutrals or an ion pair, an electron usually has to excite the molecule first, which can take several eV more than the energy given. Only the breaks that are listed were calculated, and another, such as one within a ligand or the loss of H2 or HX, may need less.", "breaks": [{"parts": [{"species": "Rh(CO)2", "name": "dicarbonylrhodium", "spins": {"Rh(CO)2": "doublet", "Rh(CO)2⁺": "singlet", "Rh(CO)2⁻": "singlet"}, "in_ωB97M-V_eV": {"adiabatic ionisation energy": 7.66, "adiabatic electron affinity": 1.82}}, {"species": "H", "name": "hydrogen atom", "spins": {"H": "doublet", "H⁺": "singlet", "H⁻": "singlet"}, "in_ωB97M-V_eV": {"adiabatic ionisation energy": 13.45, "adiabatic electron affinity": 0.76}}], "thresholds": [{"bond dissociation energy at 0 K": "RhH(CO)2 → Rh(CO)2 + H", "eV": {"ωB97M-V": 2.93, "PBE0-D3(BJ)": 2.78, "r²SCAN-D4": 2.87, "B2GP-PLYP-D3(BJ)": 2.83, "CCSD(T)": 2.99}, "agreement": "They agree on its sign, and span 0.21 eV (7% of ωB97M-V's).", "of_which_eV": {"zero-point": -0.21, "spin–orbit": 0.0}}, {"dissociative ionisation": "e⁻ + RhH(CO)2 → Rh(CO)2⁺ + H + 2 e⁻", "eV": {"ωB97M-V": 10.58, "PBE0-D3(BJ)": 10.64, "r²SCAN-D4": 10.87, "B2GP-PLYP-D3(BJ)": 10.81, "CCSD(T)": 10.77}, "agreement": "They agree on its sign, and span 0.29 eV (3% of ωB97M-V's).", "of_which_eV": {"zero-point": -0.17, "spin–orbit": 0.0}, "dissociation_energy_of_RhH(CO)2⁺_into_these_in_ωB97M-V_eV": 2.72}, {"dissociative ionisation": "e⁻ + RhH(CO)2 → Rh(CO)2 + H⁺ + 2 e⁻", "eV": {"ωB97M-V": 16.38, "PBE0-D3(BJ)": 16.42, "r²SCAN-D4": 16.48, "B2GP-PLYP-D3(BJ)": 16.41, "CCSD(T)": 16.59}, "agreement": "They agree on its sign, and span 0.21 eV (1% of ωB97M-V's).", "of_which_eV": {"zero-point": -0.21, "spin–orbit": 0.0}, "dissociation_energy_of_RhH(CO)2⁺_into_these_in_ωB97M-V_eV": 8.51}, {"dissociative attachment": "e⁻ + RhH(CO)2 → Rh(CO)2⁻ + H", "eV": {"ωB97M-V": 1.11, "PBE0-D3(BJ)": 0.77, "r²SCAN-D4": 0.64, "B2GP-PLYP-D3(BJ)": 0.31, "CCSD(T)": 0.76}, "agreement": "They agree on its sign, and span 0.80 eV (72% of ωB97M-V's).", "of_which_eV": {"zero-point": -0.21, "spin–orbit": 0.0}, "dissociation_energy_of_RhH(CO)2⁻_into_these_in_ωB97M-V_eV": 2.19}, {"dissociative attachment": "e⁻ + RhH(CO)2 → Rh(CO)2 + H⁻", "eV": {"ωB97M-V": 2.16, "PBE0-D3(BJ)": 2.2, "r²SCAN-D4": 2.19, "B2GP-PLYP-D3(BJ)": 2.32, "CCSD(T)": 2.26}, "agreement": "They agree on its sign, and span 0.16 eV (7% of ωB97M-V's).", "of_which_eV": {"zero-point": -0.21, "spin–orbit": 0.0}, "dissociation_energy_of_RhH(CO)2⁻_into_these_in_ωB97M-V_eV": 3.24}, {"ion pair": "e⁻ + RhH(CO)2 → Rh(CO)2⁺ + H⁻ + e⁻", "eV": {"ωB97M-V": 9.82, "PBE0-D3(BJ)": 10.06, "r²SCAN-D4": 10.2, "B2GP-PLYP-D3(BJ)": 10.3, "CCSD(T)": 10.05}, "agreement": "They agree on its sign, and span 0.48 eV (5% of ωB97M-V's).", "of_which_eV": {"zero-point": -0.17, "spin–orbit": 0.0}}]}, {"parts": [{"species": "RhH(CO)", "name": "carbonylhydridorhodium", "spins": {"RhH(CO)": "singlet", "RhH(CO)⁺": "doublet", "RhH(CO)⁻": "doublet"}, "in_ωB97M-V_eV": {"adiabatic ionisation energy": 7.98, "adiabatic electron affinity": 1.27}}, {"species": "CO", "name": "carbon monoxide", "spins": {"CO": "singlet", "CO⁺": "doublet"}, "in_ωB97M-V_eV": {"adiabatic ionisation energy": 14.21}, "notes": ["No form of CO⁻ was found that holds its electron and lies less than 1 eV above CO, in ωB97X-D3(BJ) and without zero-point energy."]}], "thresholds": [{"bond dissociation energy at 0 K": "RhH(CO)2 → RhH(CO) + CO", "eV": {"ωB97M-V": 1.52, "PBE0-D3(BJ)": 1.74, "r²SCAN-D4": 1.87, "B2GP-PLYP-D3(BJ)": 1.71, "CCSD(T)": 1.58}, "agreement": "They agree on its sign, and span 0.35 eV (23% of ωB97M-V's).", "of_which_eV": {"zero-point": -0.08, "spin–orbit": 0.0}}, {"dissociative ionisation": "e⁻ + RhH(CO)2 → RhH(CO)⁺ + CO + 2 e⁻", "eV": {"ωB97M-V": 9.51, "PBE0-D3(BJ)": 9.87, "r²SCAN-D4": 10.14, "B2GP-PLYP-D3(BJ)": 10.05, "CCSD(T)": 9.82}, "agreement": "They agree on its sign, and span 0.63 eV (7% of ωB97M-V's).", "of_which_eV": {"zero-point": -0.08, "spin–orbit": -0.02}, "dissociation_energy_of_RhH(CO)2⁺_into_these_in_ωB97M-V_eV": 1.64}, {"dissociative ionisation": "e⁻ + RhH(CO)2 → RhH(CO) + CO⁺ + 2 e⁻", "eV": {"ωB97M-V": 15.74, "PBE0-D3(BJ)": 15.72, "r²SCAN-D4": 15.71, "B2GP-PLYP-D3(BJ)": 15.74, "CCSD(T)": 15.58}, "agreement": "They agree on its sign, and span 0.16 eV (1% of ωB97M-V's).", "of_which_eV": {"zero-point": -0.08, "spin–orbit": 0.0}, "dissociation_energy_of_RhH(CO)2⁺_into_these_in_ωB97M-V_eV": 7.87}, {"dissociative attachment": "e⁻ + RhH(CO)2 → RhH(CO)⁻ + CO", "eV": {"ωB97M-V": 0.25, "PBE0-D3(BJ)": 0.51, "r²SCAN-D4": 0.63, "B2GP-PLYP-D3(BJ)": 0.37, "CCSD(T)": 0.29}, "agreement": "They agree on its sign, and span 0.38 eV (152% of ωB97M-V's).", "of_which_eV": {"zero-point": -0.13, "spin–orbit": -0.08}, "dissociation_energy_of_RhH(CO)2⁻_into_these_in_ωB97M-V_eV": 1.33}, {"ion pair": "e⁻ + RhH(CO)2 → RhH(CO)⁻ + CO⁺ + e⁻", "eV": {"ωB97M-V": 14.47, "PBE0-D3(BJ)": 14.49, "r²SCAN-D4": 14.46, "B2GP-PLYP-D3(BJ)": 14.39, "CCSD(T)": 14.29}, "agreement": "They agree on its sign, and span 0.20 eV (1% of ωB97M-V's).", "of_which_eV": {"zero-point": -0.13, "spin–orbit": -0.08}}]}], "notes": ["In ωB97M-V the lowest dissociative ionisation here is e⁻ + RhH(CO)2 → RhH(CO)⁺ + CO + 2 e⁻, at 9.51 eV. It's the lowest in the other methods too.", "In ωB97M-V the lowest dissociative attachment here is e⁻ + RhH(CO)2 → RhH(CO)⁻ + CO, at 0.25 eV. Another is lower in B2GP-PLYP-D3(BJ)."]}, "structures": [{"species": "RhH(CO)2", "spin": "singlet", "in_ωB97X-D3(BJ)": {"parts": [{"part": "Rh", "count": 1, "Hirshfeld_charge_e": 0.12}, {"part": "H", "count": 1, "distances_Å": {"Rh–H": 1.518}, "Hirshfeld_charge_e": -0.04}, {"part": "CO", "count": 2, "distances_Å": {"Rh–C": 1.913}, "Hirshfeld_charge_e": -0.04}], "angles_degrees": {"C–Rh–C": [159], "C–Rh–H": [82]}, "zero_point_energy_eV": 0.624, "harmonic_wavenumbers_cm⁻¹": "34 121 323 331 388 440 457 542 834 2130 2212 2251", "atoms_Å": "Rh 0.000 0.000 0.000; H 1.443 -0.466 0.064; C 0.824 1.552 -0.757; O 1.431 2.438 -1.123; C -0.248 -1.502 1.159; O -0.257 -2.369 1.891"}}, {"species": "RhH(CO)2⁺", "spin": "doublet", "⟨S²⟩_in_ωB97M-V": 0.75, "starts_relaxed": {"by the learned potential": 22, "by DFT": 7}, "in_ωB97X-D3(BJ)": {"parts": [{"part": "Rh", "count": 1, "Hirshfeld_charge_e": 0.58, "Hirshfeld_spin": 0.97}, {"part": "H", "count": 1, "distances_Å": {"Rh–H": 1.504}, "Hirshfeld_charge_e": 0.03, "Hirshfeld_spin": 0.0}, {"part": "CO", "count": 2, "distances_Å": {"Rh–C": 2.004}, "Hirshfeld_charge_e": 0.2, "Hirshfeld_spin": 0.01}], "angles_degrees": {"C–Rh–C": [170], "C–Rh–H": [85]}, "zero_point_energy_eV": 0.637, "harmonic_wavenumbers_cm⁻¹": "84 124 306 316 323 375 483 493 817 2298 2311 2340", "atoms_Å": "Rh 0.000 0.000 0.000; H 1.392 -0.566 -0.066; C 0.777 1.553 -1.000; O 1.268 2.387 -1.557; C -0.446 -1.688 0.984; O -0.634 -2.647 1.525"}}, {"species": "RhH(CO)2⁻", "spin": "doublet", "⟨S²⟩_in_ωB97M-V": 0.76, "starts_relaxed": {"by the learned potential": 18, "by DFT": 8}, "in_ωB97X-D3(BJ)": {"parts": [{"part": "Rh", "count": 1, "Hirshfeld_charge_e": -0.16, "Hirshfeld_spin": 0.66}, {"part": "H", "count": 1, "distances_Å": {"Rh–H": 1.694}, "Hirshfeld_charge_e": -0.25, "Hirshfeld_spin": 0.06}, {"part": "CO", "count": 1, "distances_Å": {"Rh–C": 1.826}, "Hirshfeld_charge_e": -0.27, "Hirshfeld_spin": 0.05}, {"part": "CO", "count": 1, "distances_Å": {"Rh–C": 1.881}, "Hirshfeld_charge_e": -0.32, "Hirshfeld_spin": 0.23}], "angles_degrees": {"C–Rh–C": [101], "C–Rh–H": [93, 166]}, "zero_point_energy_eV": 0.566, "harmonic_wavenumbers_cm⁻¹": "73 212 278 283 455 498 539 575 600 1635 1965 2023", "atoms_Å": "Rh 0.000 0.000 0.000; H -0.197 0.805 -1.478; C 0.313 1.542 0.927; O 0.518 2.486 1.565; C 0.136 -1.272 1.379; O 0.245 -1.946 2.316"}}], "notes_on_the_results": {"doubts": ["ωB97M-V is 0.35 eV from CCSD(T) for e⁻ + RhH(CO)2 → Rh(CO)2⁻ + H, so the main value is unsure.", "The methods disagree on the spin of Rh(CO)2⁺: the triplet is lower in ωB97M-V, by up to 0.08 eV. The relaxed Rh(CO)2⁺ is taken as the singlet in every method."]}, "run_times": ["ωB97X-D3(BJ) relaxations of a neutral species, with its vibrations, and its single points in four functionals and with spin–orbit coupling, and its ions at that structure, its Hartree–Fock orbitals and its dipole in small fields, in PySCF, 5 runs (1 to 6 atoms): 6 to 1,090 s each on 4 vCPUs (AMD EPYC).", "CCSD(T) in a quadruple-zeta basis, in PySCF, 12 runs (5 to 6 atoms): 136 to 2,885 s each on 16 vCPUs (AMD EPYC, Intel Xeon).", "search over the ions' shapes, conformers and spins, with the learned potential OrbMol-v2, 3 runs (4 to 6 atoms): 25 to 38 s each on 4 vCPUs (AMD EPYC).", "ωB97X-D3(BJ) relaxations of a cation, with its vibrations, and its single points in four functionals and with spin–orbit coupling, in PySCF, 5 runs (1 to 6 atoms): 4 to 832 s each on 4 vCPUs (AMD EPYC).", "ωB97X-D3(BJ) relaxations of an anion, with its vibrations, and its single points in four functionals and with spin–orbit coupling, in PySCF, 4 runs (1 to 6 atoms): 4 to 811 s each on 4 vCPUs (AMD EPYC, Intel Xeon).", "CCSD(T) in a quadruple-zeta basis, in PySCF, 5 runs (1 to 2 atoms): 4 to 11 s each on 4 vCPUs (AMD EPYC).", "search over shapes, conformers and spins, with the learned potential OrbMol-v2 (4 atoms): 21 s on 4 vCPUs (AMD EPYC).", "CCSD(T) in a quadruple-zeta basis, in PySCF, 6 runs (4 atoms): 96 to 406 s each on 8 vCPUs (AMD EPYC, Intel Xeon).", "ωB97X-D3(BJ) relaxations of an anion, in PySCF (2 atoms): 14 s on 4 vCPUs (AMD EPYC)."]}